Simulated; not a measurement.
{"formula": "V3OF11", "space_group": "P2_1", "property": "magnetic ordering temperature, exchange couplings and magnons", "method": {"name": "r²SCAN+U+rVV10 (U = 1 eV on V) fit to collinear orders' energies, with a classical Monte Carlo", "program": "The DFT code and UppASD 6.0.2", "known_error": "On oxides and fluorides with a U it was mostly too low, and came within a quarter of the measured ordering temperature for 7 of 9 in our first test but only 1 of 11 in a second, where it gave 0.1 to 2 times the measured one, and it was far too high for a ferromagnetic iodide."}, "notes": ["These values belong to the calculated collinear order, which may well not be the real one, and another order would have others.", "The couplings are from the energies of collinear orders, with the relaxed crystal held. 24 runs were made, in cells of up to 60 atoms. The k-meshes have 16 to 32 points.", "The model leaves out anisotropy, which can hold a collinear order against a small gain.", "The Curie–Weiss temperature is much rougher than an ordering temperature, and can have the wrong sign where couplings compete.", "A coupling's neighbours are the number of such pairs that an atom of its first site has, on average.", "With the same couplings, quantum spins S would have mean-field and Curie–Weiss temperatures (S + 1)/S times as large as these classical ones.", "With a U the couplings and magnons may still be too strong. Classical spins order too low, which can hide that in the temperature.", "An element's sites are numbered as they come in the structure.", "The remaining notes are on the crystal's structure and ground state.", "In our tests on five chlorides and bromides, the gap in r²SCAN with a U was up to 1.5 eV too narrow. We have tested no fluoride, whose gap may be several eV too narrow.", "r²SCAN+U+rVV10 can choose the wrong magnetic order, or give one to a crystal that really has none.", "A U can give moments to a compound with one d electron that really has none, as it does the metal SrVO₃, and VO₂, whose ions really pair."], "caution": "Some of these results are doubtful; see the notes after them.", "values": {"curie_temperature_K": null, "mean_field_temperature_K": null, "curie_weiss_temperature_K": -16, "model_keeps_the_order": false, "magnon_bandwidth_meV": null, "mean_spins_with_what_they_induce_μB": {"V1": 1.0, "V2": 1.0}, "chief_couplings": [{"pair": "V2–V2", "distance_Å": 3.64, "neighbours": 2, "spins": "opposed", "J_meV": -1.86}, {"pair": "V2–V2", "distance_Å": 3.64, "neighbours": 2, "spins": "opposed", "J_meV": -1.65}, {"pair": "V2–V2", "distance_Å": 4.95, "neighbours": 2, "spins": "parallel", "J_meV": 0.04}, {"pair": "V2–V2", "distance_Å": 5.35, "neighbours": 2, "spins": "parallel", "J_meV": -0.06}, {"pair": "V2–V2", "distance_Å": 7.29, "neighbours": 2, "spins": "parallel", "J_meV": 0.03}, {"pair": "V1–V1", "distance_Å": 4.95, "neighbours": 2, "spins": "parallel", "J_meV": 0.04}, {"pair": "V1–V1", "distance_Å": 5.17, "neighbours": 2, "spins": "parallel", "J_meV": 0.01}, {"pair": "V1–V1", "distance_Å": 5.35, "neighbours": 2, "spins": "parallel", "J_meV": -0.63}, {"pair": "V1–V1", "distance_Å": 7.29, "neighbours": 2, "spins": "parallel", "J_meV": -0.1}, {"pair": "V1–V2", "distance_Å": 5.28, "neighbours": 1, "spins": "half opposed", "J_meV": 0.0}]}, "structure": {"cell": {"a": 5.346, "b": 4.954, "c": 13.866, "beta": 98.47}, "sites": [["V", "2a", 0.1084, 0, 0.1646], ["V", "2a", 0.2501, 0.4839, 0.5], ["V", "2a", 0.3622, 0.0139, 0.8291], ["O", "2a", 0.1055, 0.181, 0.7995], ["F", "2a", 0.0593, 0.8544, 0.0502], ["F", "2a", 0.0664, 0.7935, 0.5345], ["F", "2a", 0.1064, 0.0953, 0.2846], ["F", "2a", 0.2287, 0.5997, 0.3816], ["F", "2a", 0.2136, 0.6946, 0.8685], ["F", "2a", 0.2791, 0.2953, 0.1311], ["F", "2a", 0.2706, 0.3563, 0.617], ["F", "2a", 0.4015, 0.8565, 0.7203], ["F", "2a", 0.4153, 0.7967, 0.2002], ["F", "2a", 0.4363, 0.1727, 0.4654], ["F", "2a", 0.446, 0.0987, 0.9507]], "relaxed_in": "r²SCAN+U+rVV10 (U = 1 eV on V)", "starting_structure": "a calculated one from the Materials Project"}, "ground_state": {"method": "r²SCAN+U+rVV10", "program": "dft", "energy_above_hull_meV_per_atom": 13, "magnetic_order": "ferrimagnetic", "kind_of_order_is_decided_in_this_method": false}, "notes_on_the_results": {"notes": ["They are fitted to E = −Σ J e·e over pairs of unit vectors, so a positive J favours parallel spins. There are 16 couplings, out to 7.3 Å, which take in those of longer bonds. Of the couplings, 6 are too small to tell from none, and taken as none. The fit has no separate term for 3 bonds within that reach, the shortest at 7.29 Å, so their couplings are either missing or taken in by others. The fit misses the energies by 0.00 meV per spin, where those energies span 4.2 meV per spin. One of the orders lies 0.73 meV per spin below the calculated order.", "All of one atom's couplings add up to: V1 −1.36, V2 +7.03 meV. In such a sum each counts as positive where it favours this order. In the model, parallel spins lie 3.5 meV per spin above this order, with the structure held.", "Cooled in UppASD, the model ends in a spiral or canted state, 0.73 meV per spin below this order. That gain is 34.0% of the cooled state's energy. In that state the V1–V1 pairs at 5.35 Å that are parallel in this order have a mean cosine of −1.00, and the V1–V1 pairs at 7.29 Å that are parallel in this order have a mean cosine of −1.00.", "In a classical Monte Carlo (UppASD) the cooled state orders at 12 K, against 27 K in mean field. Since that state isn't the collinear order that was calculated, neither of its temperatures is given as a value. In one direction its order has next to no stiffness, since its layers or chains are hardly coupled or since couplings cancel, and a lone layer or chain of such spins never quite orders. So the Monte Carlo's figure is only an estimate: the temperature at which the order spreads across the finite sample that was simulated, or across one of its layers. Whether and where the real crystal orders would depend on its anisotropy and on quantum fluctuations, which are left out. In a ferrimagnet the Curie–Weiss temperature describes only the susceptibility far above the transition, and says little about the transition itself.", "The remaining notes are on the crystal's structure and ground state.", "Another structure of this formula, one from the Materials Project in space group Pc, lies 7 meV per atom below the crystal.", "The magnetic order is undecided, since the lowest states are too close to rank with confidence."]}, "run_times": {"this_property": ["r²SCAN+U+rVV10 single point, 24 runs (spin-polarised): from 11 s (30 atoms, 32 k-points) to 69 s (60 atoms, 16 k-points) on 16 vCPUs, summing to 14 min.", "UppASD, classical Heisenberg Monte Carlo temperature scan with the model's ground state (4 spins and 20 couplings per cell, supercells of some thousands of spins): 2.5 min on 16 vCPUs (AMD EPYC).", "Together these used 4.4 vCPU-hours."]}}